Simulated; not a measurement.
{"property": "adsorption energy beyond DFT", "adsorbate": "MoO2Cl2", "adsorbate_name": "dichlorodioxomolybdenum", "adsorbate_formula": "Cl2MoO2", "surface": "bare cubic TaN(100), distorted", "series": ["Adsorption of compounds of Mo on bare cubic TaN(100), distorted, changing the ligands", "Adsorption of MoO2Cl2 on the bare (100) faces of cubic nitrides and carbides, changing the compound"], "definition": "The energy of the slab with one adsorbate, less those of the relaxed clean slab and the free adsorbate, so that a negative one means binding. It has no zero-point, thermal or spin–orbit term.", "slab": "The slab was cut from the bulk crystal, with 3 atomic layers. The lowest is held at the bulk's places. The best arrangements from annealing with the learned potential PET-MAD-S were at most 0.01 eV lower in DFT. Its cell has 48 Ta and 48 N, and one adsorbate on one side, which is 0.65 per nm².", "structures": "A value beyond DFT is from single points on r²SCAN+rVV10's lattice and structures, and not at its own minimum. The structure with the adsorbate is the lowest found in which it stays whole, from poses that learned potentials proposed. 2 of its O are each bonded to 1 Ta of the surface; 2 of its Cl are each bonded to 1 Ta of the surface; its Mo is bonded to 1 N of the surface.", "methods": {"RPA": "Exact exchange and the RPA's correlation on PBEsol's orbitals, with PAW, cutoffs of 570 eV for the orbitals and 200 eV for the response, and the DFT code's own corrections for that cutoff and for the mesh. It takes the whole slab, without spin, in a cell 20 Å high, with a shifted 2×2 mesh, and the free adsorbate in a box. The slab has Fermi–Dirac smearing of 0.1 eV.", "the functionals": "Plane-wave PAW DFT, with a dipole correction and Gaussian smearing of 0.2 eV, extrapolated to none. r²SCAN+rVV10 relaxed the slabs at a cutoff of 570 eV with a Γ-centred 3×3 mesh. rev-vdW-DF2 and vdW-DF2 each relaxed the lowest structure and its references again, with no search of its own (so a looser form may be lower in it) and with the slab scaled to its own lattice, at 510 eV (570 for vdW-DF2). The free adsorbate is in a box, at Γ with 0.01 eV of smearing. The DFT code's cutoffs are the middle of a smooth edge, and its single points have its search for lower electronic states. The slab's runs have no spin, and that with the adsorbate was tested for a magnetic state."}, "known_errors": {"beyond DFT": "This sort of face and adsorbate is unchecked against measurements. In tests of convergence alone, a finer mesh or a higher response cutoff moved the RPA by 0.01 eV (1%) on average.", "the functionals": "Against 5 measured energies of small molecules on RuO₂, IrO₂ and TiN, r²SCAN+rVV10 failed our check. It missed them by 0.47 eV on average (41% of their mean), mostly binding too strongly. The other methods' errors in the energies were 31% in rev-vdW-DF2, 17% in vdW-DF2 and 36% in RPBE. None of those adsorbates had Cl or Mo. Against the RPA on its own structures, on Cu, Ru, Mo and TiN, r²SCAN+rVV10 bound molecules more strongly by 0.42 eV on average (44%, in 38 cases), and atoms and radicals by 0.45 eV (12%, in 17). rev-vdW-DF2 did so by 21% and 13%. In 70 random cases, two searches that were at least as thorough as this one differed by over 0.05 eV in five (by up to 1.2 eV, or about 50%), and in a sixth only one of them found a minimum with the molecule whole. So a lower structure is missed in a few per cent or more. In 25 cases, 1.3 to 2 times the area moved the energy by 0.02 eV on average (1%), and 0.19 at most. On ten metallic faces two more held layers moved CO's and O's energies by 0.06 eV on average (2%), and by 0.13 at most. "}, "notes": ["Real cubic TaN has vacancies. This perfect, thin slab distorts, which lifts one top N in four and lowers the energy by about 0.17 eV for each top Ta. That pattern is this cell's, not a measured one, and an adsorbate can change it.", "The energies here count from a higher, metastable form."], "adsorption_energy_eV": {"RPA": -6.35, "r²SCAN+rVV10": -6.75, "rev-vdW-DF2": -5.84, "vdW-DF2": -5.25}, "agreement": "All the methods agree on the sign.", "structure": {"about": "In Å, from the slab's nearest atom, with z along the outward normal.", "cell_ang": [[12.409, 0.0, 0.0], [0.0, 12.409, 0.0], [0.0, 0.0, 26.0]], "adsorbate": ["Mo -1.12 1.46 1.76", "O 0.19 0.02 1.89", "O 0.19 2.90 1.89", "Cl -3.04 -0.21 2.17", "Cl -3.04 3.13 2.17"], "nearest_atoms_of_the_slab": ["Ta 0.00 0.00 0.00", "Ta 0.00 2.91 0.00", "N -1.71 1.46 -0.29", "Ta -3.16 -0.23 -0.34", "Ta -3.17 3.14 -0.34", "N 1.64 1.46 -0.33", "N 1.58 -1.67 -0.23", "N 1.58 4.58 -0.24", "N -1.50 -1.65 -0.16", "N -1.50 4.56 -0.16", "N -4.68 4.65 -0.16", "N -4.68 -1.73 -0.16", "N -4.70 1.46 -0.25", "Ta 3.22 -0.21 -0.37", "Ta 3.22 3.12 -0.37"]}, "run_times": ["the RPA on PBEsol's orbitals, in the DFT code, 2 runs (96 to 101 atoms): 375 to 545 s each on one H200.", "the RPA on PBEsol's orbitals, for the free adsorbate, in the DFT code (5 atoms): 26 s on one H200."]}